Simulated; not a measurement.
{"formula": "Mg2OSe", "space_group": "Pmmn", "property": "doping limits", "method": {"name": "r²SCAN supercells of the charged native defects, at one k-point, corrected for their size, and set against HSE06's band edges", "program": "VASP 6.6.1, with our DFT code for the band edges and the permittivity, and pydefect 0.10.1 for the correction", "known_error": "Where two crystals' limits differed by 0.75 eV or more, the one with the lower value had reached the higher measured carrier density in 26 of 26 p-type pairs, mostly against three oxides, and 36 of 47 n-type ones, and in wide gaps the limits can be too hopeful by 0.7 eV or more."}, "notes": ["The limits are from vacancies of Mg, O and Se; interstitial Mg, O and Se; the antisites O on Mg, Se on Mg, Mg on O and Mg on Se. Net charges are in brackets, with any spin. With its electrons paired, each is taken at its usual charges, or, if it has none, at growing charges of both signs, up to one that is too great for it, and beyond 4 only as far as its ions' full charges lead. Unpaired electrons are tried where one of those states has a level for them. A listed state needn't be the defect's stable one anywhere in the gap, and at a high charge may include carriers that the host traps beside it. The supercell has 64 atoms, and its images lie 10.9 Å apart. There, at one mean-value k-point, away from Γ, VASP relaxed 87 defect structures with PBEsol, and then, with r²SCAN, each defect's best at each charge that it held. A relaxation stops, often at its first step in the second functional, once it is predicted to gain under 4 meV more in the first or 8 meV in the second, and that gain is counted. One that runs out of steps may have up to 50 meV left. The size correction (after Kumagai and Oba) uses a static permittivity of 12.6 to 15.2 by axis.", "A limit is the Fermi level at which the first of these native defects costs nothing, and says nothing of whether a dopant dissolves or is shallow.", "The remaining notes are on the crystal's structure and ground state.", "The gap in r²SCAN is typically 20 to 30% too narrow, by our tests."], "caution": "Some of these results are doubtful; see the notes after them.", "values": {"host_band_gap_eV": 3.57, "p_type_limit_above_valence_band_eV": -0.22, "n_type_limit_below_conduction_band_eV": 0.36, "growth_for_these_limits": "the best for each doping"}, "structure": {"origin_choice": 2, "cell": {"a": 3.684, "b": 4.047, "c": 8.092}, "sites": [["Mg", "2a", 0.25, 0.25, 0.1697], ["Mg", "2b", 0.25, 0.75, 0.4538], ["O", "2a", 0.25, 0.25, 0.4237], ["Se", "2a", 0.25, 0.25, 0.8339]], "relaxed_in": "r²SCAN", "starting_structure": "a calculated one from the Alexandria database"}, "ground_state": {"method": "r²SCAN", "program": "our DFT code", "energy_above_hull_meV_per_atom": 71, "magnetic_order": "none"}, "notes_on_the_results": {"notes": ["Aligned by the mean electrostatic potential, HSE06's valence-band top lies 0.36 eV below r²SCAN's, and its conduction-band bottom 0.12 eV below r²SCAN's, whose gap is 3.33 eV with the supercell's settings. The chemical potentials are bounded by the crystal's competing phases, calculated in our DFT code with r²SCAN at 0 K, and by O₂ at 1000 K and 1 bar, with free energies from CODATA and the NIST-JANAF tables. Any lower form of its own formula is ignored. These energies put the crystal 71 meV per atom above its competing phases of other formulas, so it is taken as level with them, which narrows the chemical potentials' range or fixes them. No growth is in equilibrium with so unstable a crystal. Its own atoms' chemical potentials are on average 0.07 eV higher than those that are used, and one element's may be many times that, which could shift a limit either way.", "p-type limit: −0.22 eV, counted from the valence-band top into the gap, and so inside the band. Only with the Fermi level there would the Se vacancy (2+) cost nothing. In a gap this wide, the error in that edge leaves it open whether p-type doping is hindered. This is with chemical potentials, counted from the elements at 0 K, of −2.91 eV for Mg, −3.03 eV for O and −0.03 eV for Se, in equilibrium with solid MgO from the Materials Project, solid MgSe from the Materials Project and solid MgSe₂ from the Materials Project.", "In that growth, with the Fermi level at the valence-band top, the formation energies, in the order in which the donors would pin it, are 0.44 eV for the Se vacancy (2+), 0.66 eV for Se on Mg (2+), 0.93 eV for the O vacancy (2+), 1.80 eV for interstitial Mg (2+), 4.00 eV for Mg on O (4+), 4.24 eV for Mg on Se (4+), 4.13 eV for Mg on Se (3+, spin 1/2), 4.39 eV for Mg on O (3+, spin 1/2), 1.66 eV for Se on Mg (+, spin 1/2), 2.04 eV for the O vacancy (+, spin 1/2), 2.16 eV for the Se vacancy (+, spin 1/2), 5.05 eV for Mg on Se (2+), 5.39 eV for Mg on O (2+), 5.90 eV for O on Mg (2+), 5.69 eV for O on Mg (+, spin 1/2), 7.09 eV for Mg on Se (+, spin 1/2) and 8.22 eV for Mg on O (+, spin 1/2). Where a defect costs more at a greater charge, by these energies it never takes that charge with the Fermi level in the gap. Around the Se vacancy (2+), its 7 nearest Mg (at first 2.72 to 2.97 Å away) move about 0.15 Å outwards.", "n-type limit: 0.36 eV, counted from the conduction-band bottom into the gap. With the Fermi level there, the Mg vacancy (2−) costs nothing. This is with chemical potentials, counted from the elements at 0 K, of 0.00 eV for Mg, −5.95 eV for O and −2.95 eV for Se, in equilibrium with elemental Mg, solid MgO from the Materials Project and solid MgSe from the Materials Project.", "In that growth, with the Fermi level at the conduction-band bottom, the formation energies, in the order in which the acceptors would pin it, are −0.72 eV for the Mg vacancy (2−), 3.18 eV for O on Mg (4−), 2.72 eV for the Se vacancy (3−, spin 1/2), 2.01 eV for the Se vacancy (2−), 2.43 eV for interstitial O (2−), 4.89 eV for Mg on Se (4−), 4.95 eV for Se on Mg (4−), 3.89 eV for Mg on Se (3−, spin 1/2), 4.29 eV for O on Mg (3−, spin 1/2), 1.54 eV for the Se vacancy (−, spin 1/2), 4.97 eV for Se on Mg (3−, spin 1/2), 3.39 eV for Mg on Se (2−, spin 1), 4.60 eV for O on Mg (2−), 9.40 eV for Mg on O (4−), 4.71 eV for interstitial Se (2−), 4.76 eV for Se on Mg (2−), 8.27 eV for Mg on O (3−, spin 1/2), 3.34 eV for Mg on Se (−, spin 1/2), 7.40 eV for Mg on O (2−), 4.08 eV for interstitial O (−, spin 1/2), 5.73 eV for interstitial Se (−, spin 1/2), 6.36 eV for Mg on O (−, spin 1/2) and 6.84 eV for Se on Mg (−, spin 1/2). Where a defect costs more at a greater charge, by these energies it never takes that charge with the Fermi level in the gap. Around the Mg vacancy (2−), its nearest O (at first 2.06 Å away) moves about 0.25 Å outwards.", "HSE06 often falls short in a gap this wide. DD-RSH-CAM, a hybrid whose exact exchange follows the crystal's screening in r²SCAN, puts the band edges 4.3 eV apart, by our DFT code and without spin–orbit coupling. In oxides that is often 0.5 eV or more too wide. With its edges in place of HSE06's, the same defects would give a p-type limit of 0.20 eV and an n-type limit of 0.65 eV. In our tests on four oxides and nitrides, published n-type limits lay within about 0.2 eV of DD-RSH-CAM's, and three p-type ones between the two hybrids'.", "O on Mg (4+), O on Mg (3+), Se on Mg (4+) and Se on Mg (3+) are left out, since each doesn't hold that charge here, and takes electrons from the valence band or from distant atoms. Whether a defect holds a charge was tested only in PBEsol or r²SCAN, so a state that is left out might be held with the Fermi level between r²SCAN's band edge and HSE06's. The p-type limit lies beyond r²SCAN's own band edge, so such a state could pin the Fermi level sooner. A hole or an electron in a wide orbital that is made of a band's own states is taken to move with that band's edge from r²SCAN to HSE06. The formation energies above include that change, which is 0.72 eV for O on Mg (2+) and 0.36 eV for O on Mg (+, spin 1/2)."]}, "run_times": {"this_property": ["Our DFT code, r²SCAN single point (8 atoms, 72 k-points): 5 s on 4 vCPUs (Intel Xeon 6975P-C).", "Our DFT code, HSE06 single point with band energies (8 atoms, 75 k-points, bands at 3 k-points): 28 s on 16 vCPUs (Intel Xeon).", "Our DFT code, r²SCAN single point with band energies (8 atoms, 160 k-points, bands at 4 k-points): 5 s on 4 vCPUs (AMD EPYC 9R45).", "Our DFT code, r²SCAN DFPT Γ-point phonons, permittivity and Born charges with their ground state (8 atoms, 72 k-points, 500-point k-mesh for the density and further k-points of its own for the field's response): 26 s on 16 vCPUs (AMD EPYC).", "pydefect, finite-size charge corrections, 129 runs: 1 to 4 s each on 4 vCPUs (AMD EPYC), summing to 5.5 min.", "Our DFT code, r²SCAN DFPT permittivity and Born charges with their ground state (8 atoms, 72 k-points, 500-point k-mesh for the density and further k-points of its own for the field's response): 94 s on 4 vCPUs (AMD EPYC).", "Our DFT code, RPA@r²SCAN dielectric matrix at one q-point with its ground state (8 atoms, 4 k-points, 1,083 empty bands, 150 eV screening cutoff): 11 s on 16 vCPUs (Intel Xeon).", "Our DFT code, DD-RSH-CAM single point (8 atoms, 75 k-points): 9 s on 16 vCPUs (AMD EPYC 9R45).", "Our DFT code, DD-RSH-CAM's screened stand-in single point with band energies (8 atoms, 75 k-points, bands at 3 k-points): 34 s on 16 vCPUs (Intel Xeon).", "Its runs, timed or not, include those on the perfect crystal, and any on an element, but not those behind its hull of competing phases."]}}